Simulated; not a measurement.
{"formula": "NaPrTe2", "space_group": "Fd-3m", "property": "point defect", "of": {"defect": "Zr on Pr's site"}, "method": {"name": "r²SCAN+rVV10 supercell at one k-point, searched from several starting structures in PBEsol, corrected for its size, and set against HSE06's band edges", "program": "VASP 6.6.1, with our DFT code for the band edges and the permittivity, and pydefect 0.10.1 for the correction"}, "notes": ["Charges from +1 to −1 were calculated, in a supercell of 64 atoms whose images lie 12.9 Å apart. There, at one mean-value k-point, away from Γ, VASP relaxed eleven defect structures with PBEsol, and then, with r²SCAN+rVV10, the best at each charge that the defect held. A relaxation stops, often at its first step in the second functional, once it is predicted to gain under 4 meV more in the first or 8 meV in the second, and that gain is counted. One that runs out of steps may have up to 50 meV left. The size correction (after Kumagai and Oba) uses a static permittivity of 15.7.", "Where Zr has a partly filled d or f shell, its levels are less sure, since r²SCAN misplaces such a shell.", "Only the nearest neighbours are listed, so longer bonds may be left out.", "The remaining notes are on the crystal's structure and ground state.", "Pr is calculated as trivalent, with its 4f electrons held in the core, so their moment and levels are left out. Its PAW file is pslibrary's, regenerated with an added f projector that was set by agreement with VASP.", "The gap in r²SCAN+rVV10 is typically 20 to 30% too narrow, by our tests.", "With spin–orbit coupling a gap in r²SCAN+rVV10 is usually too narrow, so it needn't be nearer the real one than the gap without.", "The ground state's values with spin–orbit coupling are our DFT code's without it, plus the changes that VASP finds in r²SCAN, since our DFT code can't add it with our PAW files that hold 4f electrons in the core."], "caution": "The crystal's structure or ground state is in some doubt; see the notes after the results.", "values": {"host_band_gap_eV": 1.62, "stable_charges": [1, 0], "further_charges_may_be_stable": true, "transition_levels": [{"charges": "+1/0", "above_valence_band_eV": 1.36, "below_conduction_band_eV": 0.26, "kind": "electron localised at the defect"}], "formation_energy_with_fermi_level_at_valence_band_top_eV": {"+1": -0.94, "0": 0.42, "-1": 2.27}, "formation_energy_with_fermi_level_in_mid_gap_eV": -0.13, "growth_for_these_energies": {"favours_the_defect": "most", "chemical_potentials_from_elements_at_0_K_eV": {"Zr": -0.84, "Pr": -2.69}, "in_equilibrium_with": ["solid ZrTe from the Materials Project", "solid Na₂ZrTe₃ (structure by analogy)"]}, "unpaired_electrons_outside_4f_shells": {"+1": 0, "0": 1}, "capture_of_a_carrier": {"charge_before": 0, "captures": "hole", "zero_phonon_line_eV": 1.36, "relaxation_energy_eV": 0.23, "mean_phonon_energy_meV": 16, "huang_rhys_factor": 14.1, "classical_barrier_to_nonradiative_capture_eV": 1.42, "emission_peak_if_radiative_eV": 1.13, "emission_width_at_300_K_eV": 0.26}}, "structure": {"origin_choice": 2, "cell": {"a": 12.869}, "sites": [["Na", "16c", 0, 0, 0], ["Pr", "16d", 0.5, 0.5, 0.5], ["Te", "32e", 0.2516, 0.2516, 0.2516]], "relaxed_in": "r²SCAN+rVV10", "starting_structure": "a measured one from the Crystallography Open Database"}, "ground_state": {"method": "r²SCAN+rVV10", "program": "our DFT code", "energy_above_hull_meV_per_atom": 0, "magnetic_order_without_4f_moments": "none"}, "notes_on_the_results": {"notes": ["Aligned by the mean electrostatic potential, HSE06's valence-band top lies 0.22 eV below r²SCAN+rVV10's, and its conduction-band bottom 0.11 eV above r²SCAN+rVV10's, whose gap is 1.29 eV with the supercell's settings. These values leave out spin–orbit coupling, which narrows the ground state's gap by 0.29 eV. The 4f electrons of Pr are held in the core, so any band edge, level or trapping that they would bring is left out. Unless it is said below, a deep level stays put while those edges move, so its depth changes by that edge's shift.", "At the level (+1/0) the electron is localised on a single Zr (one with 6 Te neighbours). Its energy is taken from the orbital that it fills, in the distorted cell with that orbital empty, since r²SCAN would spread it out, and moves with the conduction-band bottom from r²SCAN to HSE06. It isn't known whether the defect can turn negative, since no starting structure put a second electron into the first one's distortion.", "At a charge of +1, it has 6 Te at 2.97 Å, where Pr had 6 Te at 3.20 Å. At a charge of 0 the defect has the localised electron. 67% of its orbital is on one Zr. The Zr's 6 bonds to Te, of 2.97 Å, lengthen by between 0.02 and 0.06 Å.", "At a charge of 0 the defect can capture a hole from the valence-band top, which frees 1.36 eV. The atoms then move, by 2.3 amu^½ Å in mass-weighted distance, and give 0.23 eV to phonons, so the emission peaks at 1.13 eV. Of that relaxation, 0.12 eV is the correction for the cell's size, mostly for the ions' polarisation beyond it. The motion and its forces are only those within the cell. By the forces that set off that motion, the phonons' mean energy is 16 meV, and so the Huang–Rhys factor is 14. That makes the band 0.14 eV wide at half its height in the cold, and 0.26 eV at 300 K. The two states' parabolas cross 1.4 eV up, which is the classical barrier to capture without light. Any error in HSE06's gap passes into these energies. Stiff modes rule the phonons' mean energy, so the Huang–Rhys factor is a lower bound. In our tests in GaN, this method's emission peaks were 0.15 to 0.9 eV too low.", "With the Fermi level less than 0.94 eV above the valence-band top its energy is below zero, so it would form until it had pushed the Fermi level back.", "The remaining notes are on the crystal's structure and ground state.", "The ground state's band edges weren't searched for again with spin–orbit coupling, so its gap with that may be too wide."], "on_the_method": {"known_error": "Twenty donors' levels were 0.15 eV from measured ones on average, but the seven deeper than 0.1 eV were 0.4 off and the worst 1.4; formation energies were 0.5 eV off for Schottky and Frenkel pairs, nearly all in halides, and a like calculation of neutral oxygen vacancies was 0.8 eV off."}}, "run_times": {"this_property": ["Our DFT code, r²SCAN single point, 2 runs (16 atoms): 5 s (16 k-points) and 10 s (4×4×4 k-mesh) on 4 vCPUs.", "Our DFT code, r²SCAN single point with band energies, 3 runs (16 atoms): from 9 s (16 k-points, bands at 2 k-points) to 35 s (16 k-points, bands at 22 k-points) on 4 vCPUs (Intel Xeon), summing to 59 s.", "Our DFT code, HSE06 single point (16 atoms, 3×3×3 k-mesh): 66 s on 16 vCPUs (Intel Xeon).", "Our DFT code, r²SCAN DFPT Γ-point phonons, permittivity and Born charges with their ground state (16 atoms, 4×4×4 k-mesh, 6×6×6 k-mesh for the field's response in a reduced basis): 2.1 min on one H100 GPU.", "pydefect, finite-size charge corrections, 15 runs: 2 to 3 s each on 4 vCPUs (Intel Xeon), summing to 31 s.", "Its runs, timed or not, include those on the perfect crystal, and any on an element, but not those behind its hull of competing phases."]}}